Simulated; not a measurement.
{"formula": "WRh6Pt", "space_group": "C2/m", "property": "plasma frequency and Fermi velocity", "method": {"name": "r²SCAN", "program": "The DFT code and BoltzTraP2 26.3.1", "known_error": "In our tests on 28 metals, its plasma frequencies missed the measured ones by 13% in the median and were mostly too high, most of all in the magnets Fe and FeSn, at 1.7 and 2.6 times the measured."}, "notes": ["BoltzTraP2 interpolated the bands from 12751 irreducible k-points. The sums over the Fermi surface are at 300 K, without spin–orbit coupling. The plasma frequency is Drude's, unscreened. All electrons are taken to have one mean free path λ, which isn't calculated. Correlations that make electrons heavier are left out."], "structure": {"cell": {"a": 8.584, "b": 3.835, "c": 7.677, "beta": 116.58}, "sites": [["W", "2a", 0, 0, 0], ["Rh", "4i", 0.247, 0, 0.3694], ["Rh", "4i", 0.2519, 0, 0.8783], ["Rh", "4i", 0.4988, 0, 0.7582], ["Pt", "2c", 0, 0, 0.5]], "relaxed_in": "r²SCAN", "starting_structure": "a calculated one from the Alexandria database"}, "values": {"plasma_frequency_eV": 4.94, "rms_fermi_velocity_1e5_m_per_s": 3.36, "resistivity_times_mean_free_path_1e-16_ohm_m2": 7.51, "lowest_plasma_frequency_eV": 4.68, "highest_plasma_frequency_eV": 5.28, "resistivity_times_mean_free_path_along_best_axis_1e-16_ohm_m2": 6.62, "resistivity_times_mean_free_path_along_worst_axis_1e-16_ohm_m2": 8.18}, "ground_state": {"method": "r²SCAN", "program": "dft", "energy_above_hull_meV_per_atom": 42, "magnetic_order": "none"}, "notes_on_the_results": {"notes": ["The plasma frequency is 5.28 eV at 19° from a, 4.82 at 19° from the normal to the ab plane and 4.68 along b, with a root mean square of 4.94. On their own k-mesh, these sums have 1.16 states per eV and atom at the Fermi level.", "The resistivity times λ is 6.62 × 10⁻¹⁶ Ω m² at 19° from a, 7.92 along b and 8.18 at 19° from the normal to the ab plane, with a harmonic mean of 7.51."]}, "run_times": {"this_property": ["r²SCAN single point with band energies, 23 runs (8 atoms, 400 k-points): from 10 s (bands at 202 k-points) to 26 s (bands at 1,159 k-points) on 16 vCPUs (AMD EPYC), summing to 6.2 min.", "BoltzTraP2, band interpolation and Boltzmann transport, 3 runs (8 atoms, 8 bands): from 3 s (202 irreducible k-points) to 11 s (1,440 irreducible k-points) on 4 vCPUs (AMD EPYC), summing to 20 s.", "BoltzTraP2, band interpolation and Boltzmann transport, 2 runs (8 atoms, 8 bands): 41 s (4,437 irreducible k-points) and 6.9 min (12,751 irreducible k-points) on 32 vCPUs.", "Together these used 5.7 vCPU-hours."]}}